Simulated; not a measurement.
{"formula": "SrGa7", "space_group": "C2/m", "property": "relaxed structure and formation energy", "method": {"name": "r²SCAN", "program": "dft", "known_error": "On alloys and other crystals with few anions or none in our tests, it missed measured formation enthalpies by 0.05 eV per atom and volumes by 1.5% on average. Its competing phases and elements may have used any of our builds. Put on one zero, their energies agreed within 0.13 meV per atom in nine of ten, but about one magnetic run in fifty ended in another state."}, "notes": ["The hull is built from a list of measured and predicted phases of these elements, in the same method. Most of those were relaxed by a learned potential and then loosely by DFT, which in a few left the potential's cell as it was.", "The states at the Fermi level are averaged over about 0.1 eV.", "A label such as Ga1 counts that element's sites, in the structure's order.", "The formation energy is relative to fcc Sr (ferromagnetic in r²SCAN, unlike the real metal; the moments lower that metal by about 8 meV per Sr atom) and α-Ga.", "Our list of phases has no other structure of this formula, so none was compared."], "structure": {"cell": {"a": 10.751, "b": 6.846, "c": 4.982, "beta": 113.01}, "sites": [["Sr", "2a", 0, 0, 0], ["Ga", "2b", 0, 0.5, 0], ["Ga", "4i", 0.2566, 0, 0.7217], ["Ga", "8j", 0.1311, 0.3165, 0.6468]], "relaxed_in": "r²SCAN", "before_relaxation": {"source": "a calculated one from the Alexandria database", "space_group": "C2/m", "cell": {"a": 10.992, "b": 7.066, "c": 4.86, "beta": 111.02}, "sites": [["Sr", "2a", 0, 0, 0], ["Ga", "2b", 0, 0.5, 0], ["Ga", "4i", 0.2549, 0, 0.7533], ["Ga", "8j", 0.1318, 0.3167, 0.628]]}}, "values": {"formation_energy_eV_per_atom": -0.164, "energy_above_hull_meV_per_atom": 135, "cohesive_energy_eV_per_atom": 2.87, "band_gap_eV": 0.0, "states_at_fermi_level_per_eV_per_atom": 0.22, "unenhanced_sommerfeld_coefficient_mJ_per_K2_per_mol_of_atoms": 0.52, "density_g_per_cm3": 5.66, "volume_Å3_per_atom": 21.1, "magnetic_order": "none", "dimensions_of_bonding": 3, "is_polar": false, "nearest_neighbours_Å": {"Ga–Ga": 2.44, "Sr–Ga": 3.42}, "neighbours": {"Sr": "18 Ga at 3.42 to 3.87 Å", "Ga1": "10 Ga (2 at 2.44, 4 at 2.93 and 4 at 3.22 Å, the nearest two 180° apart) and 2 Sr at 3.42 Å [distorted cuboctahedron]", "Ga2": "7 Ga (3 at 2.44 to 2.50 and 4 at 2.85 to 3.16 Å) and 2 Sr at 3.54 and 3.58 Å", "Ga3": "10 Ga at 2.50 to 3.63 Å and 3 Sr (1 at 3.42, 1 at 3.68 and 1 at 3.87 Å)"}, "lowest_mixture_of_other_formulas": [{"formula": "SrGa4", "space_group": "I4/mmm", "share_of_atoms": 0.625, "formation_energy_eV_per_atom": -0.479, "structure_is_from": "the Materials Project"}, {"formula": "Ga", "share_of_atoms": 0.375}], "energy_above_that_mixture_meV_per_atom": 135}, "notes_on_the_results": {"notes": ["DFT reaches this structure both by itself and after a learned potential has taken the relaxation's first steps. No distortion of lower symmetry was looked for, except any that an order of spins or orbitals brings, so the crystal may be unstable against one.", "No moments survive from a start with parallel spins."]}, "run_times": {"relaxation_and_ground_state": ["The learned potential PET-MAD, first guess at the structure, which DFT may not use (8 atoms): 17 s on 4 vCPUs (AMD EPYC).", "r²SCAN single point, 4 runs (8 atoms): from 13 s (189 k-points, light settings) to 24 s (189 k-points, spin-polarised, light settings) on 4 vCPUs (Intel Xeon), summing to 68 s.", "r²SCAN single point (8 atoms, 576 k-points): 6 s on 16 vCPUs (AMD EPYC).", "r²SCAN relaxation (8 atoms, 252 k-points, 6 steps): 10 s on 16 vCPUs (Intel Xeon).", "r²SCAN relaxation (8 atoms, 80 k-points, 7 steps): 19 s on 4 vCPUs (Intel Xeon).", "r²SCAN single point with band energies (8 atoms, 256 k-points, bands at 337 k-points): 6 s on 16 vCPUs (AMD EPYC).", "Together these used 13 vCPU-minutes."]}}